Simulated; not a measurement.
{"formula": "KAgO", "space_group": "I4/mmm", "property": "orbital make-up of the electronic states", "method": {"name": "r²SCAN, with Löwdin's projections of the states", "program": "our DFT code", "known_error": "In our tests on 61 crystals, our DFT code and VASP agreed within 0.05 eV on a centre and 1 point on a share nine times in ten, but another choice of orbitals often changes a share by 10 to 60% of itself, and typically moves a centre by 0.1 eV, or by 0.3 for an early metal's d and 0.7 for a metal's p."}, "notes": ["Our DFT code projects the states on free atoms' orbitals, made orthogonal by Löwdin's method, and our own script averages over energy, so counts and shares are approximate.", "A shell's centre is the mean energy of the middle 80% of its filled states, over all its element's atoms, and its marks are the means around their 10% and 90% points. Its count includes its share of the bonds, so a formally empty shell has one too.", "What a shell has below the lowest energy that is counted, as in the 2s bands of N, O and F, is left out, so its count can be short.", "Energies are from the valence-band top, and states are counted down to −12 eV, or −17 for K 3p. A shell may have gaps between its marks, so its centre is a mean and needn't be a level. Weight in a distant band can pull a mark far out, and the centre too.", "The shares of the highest filled and the lowest empty state are means over any states that are degenerate with them. Those within 0.3 eV can differ, since a flatter band nearby can outweigh that state.", "The remaining notes are on the crystal's structure and ground state.", "r²SCAN puts Cu's and Ag's filled d levels too high, so such a compound's gap is typically 0.8 to 1.5 eV too narrow, and can close."], "caution": "Some of these results are doubtful; see the notes after them.", "values": {"filled_shells": {"K 3p": {"electrons_per_atom": 5.9, "centre_eV": -12.86, "lower_mark_eV": -13.1, "upper_mark_eV": -12.7}, "Ag 4d": {"electrons_per_atom": 9.6, "centre_eV": -3.27, "lower_mark_eV": -4.6, "upper_mark_eV": -1.4}, "O 2p": {"electrons_per_atom": 5.2, "centre_eV": -2.05, "lower_mark_eV": -4.7, "upper_mark_eV": -0.5}}, "shares_within_0.3_eV_of_the_valence_band_top_percent": {"O 2p": 66, "Ag 4d": 27, "the rest": 7}, "shares_within_0.3_eV_of_the_conduction_band_bottom_percent": {"O 2p": 15, "Ag 4d": 13, "the rest": 73}, "shares_of_the_highest_filled_state_percent": {"O 2p": 75, "Ag 4d": 23, "the rest": 2}, "shares_of_the_lowest_empty_state_percent": {"Ag 4d": 19, "O 2p": 12, "the rest": 69}}, "structure": {"cell": {"a": 9.837, "c": 5.447}, "sites": [["K", "8i", 0.3213, 0, 0], ["Ag", "8h", 0.3513, 0.3513, 0], ["O", "8j", 0.2049, 0.5, 0]], "relaxed_in": "r²SCAN", "starting_structure": "a measured one from the Crystallography Open Database"}, "ground_state": {"method": "r²SCAN", "program": "our DFT code", "energy_above_hull_meV_per_atom": 0, "magnetic_order": "none"}, "notes_on_the_results": {"notes": ["The highest energy at which K 3p holds most of the states is −12.63 eV, and the next band begins 7.55 eV above that.", "The rest of the states lies in shells that aren't named, such as most elements' outer s, or in no orbital, as between the atoms. At the conduction-band bottom it is so large that the named shells are a poor description. Most metals' empty p shells aren't projected on, so their neighbours' counts and shares take in part of that weight."]}, "run_times": {"this_property": ["Our DFT code, r²SCAN single point with density of states (12 atoms, 6×6×6 k-mesh, 12×12×12 k-mesh for the density of states): 22 s on 16 vCPUs (AMD EPYC)."]}}